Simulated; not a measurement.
{"formula": "CaAl12O19", "space_group": "P6_3/mmc", "property": "electronic permittivity and Born charges", "method": {"name": "HSE06 perturbation theory, with the ions held, on the structure from r²SCAN", "program": "dft", "known_error": "In our tests of HSE06 on 19 crystals without moments, the electronic permittivity was typically 2% from the measured one, and at worst 35% too low."}, "notes": ["The indices and the reflectance, at normal incidence, hold well below the gap and above the vibrations, and the polarisability is by Clausius and Mossotti's relation. A single permittivity is a mean over directions, and the single index and the reflectance follow from the mean electronic permittivity. The principal indices are listed lowest first, and the birefringence is their spread.", "Tensors have x along a and y in the plane of a and b, and a Born tensor is that of the atom at its site's listed position, with a row for each direction of the field. An element's sites are numbered in the structure's order.", "The remaining notes are on the crystal's structure and ground state.", "The gap in r²SCAN is typically 20 to 30% too narrow, by our tests."], "caution": "Some of these results are doubtful; see the notes after them.", "values": {"electronic_permittivity": 3.04, "refractive_index": 1.74, "principal_refractive_indices": [1.741, 1.745, 1.745], "birefringence": 0.004, "reflectance_below_the_gap": 0.073, "electronic_polarisability_Å3_per_formula_unit": 28.2, "electronic_permittivity_tensor": [[3.04, 0, 0], [0, 3.04, 0], [0, 0, 3.03]], "born_charges_e": [{"site": "Ca", "mean": 2.6, "tensor": [[2.54, 0, 0], [0, 2.54, 0], [0, 0, 2.72]]}, {"site": "Al1", "mean": 2.88, "tensor": [[2.8, 0, 0], [0, 2.8, 0], [0, 0, 3.04]]}, {"site": "Al2", "mean": 2.88, "tensor": [[2.62, 0, 0], [0, 2.62, 0], [0, 0, 3.42]]}, {"site": "Al3", "mean": 2.91, "tensor": [[2.9, 0, 0], [0, 2.9, 0], [0, 0, 2.94]]}, {"site": "Al4", "mean": 3.07, "tensor": [[3.05, 0, 0], [0, 3.05, 0], [0, 0, 3.11]]}, {"site": "Al5", "mean": 2.87, "tensor": [[2.87, 0, 0], [0, 3.06, 0.04], [0, 0.07, 2.69]]}, {"site": "O1", "mean": -1.93, "tensor": [[-1.83, 0, 0], [0, -1.83, 0], [0, 0, -2.12]]}, {"site": "O2", "mean": -2.02, "tensor": [[-1.87, 0, 0], [0, -1.87, 0], [0, 0, -2.31]]}, {"site": "O3", "mean": -2.01, "tensor": [[-1.69, 0, 0], [0, -2.45, 0], [0, 0, -1.9]]}, {"site": "O4", "mean": -1.99, "tensor": [[-1.85, 0, 0], [0, -2.18, 0.11], [0, 0.11, -1.93]]}, {"site": "O5", "mean": -1.95, "tensor": [[-1.94, 0, 0], [0, -2.04, -0.28], [0, -0.33, -1.88]]}]}, "measured": ["Measured: refractive index 1.7 (single crystal, approximate, 1-2% Nd)."], "structure": {"cell": {"a": 5.562, "c": 21.818}, "sites": [["Ca", "2c", "1/3", "2/3", 0.25], ["Al", "2a", 0, 0, 0], ["Al", "2b", 0, 0, 0.25], ["Al", "4f", "1/3", "2/3", 0.5283], ["Al", "4f", "1/3", "2/3", 0.6912], ["Al", "12k", 0.1683, 0.3366, 0.1095], ["O", "4e", 0, 0, 0.1502], ["O", "4f", "1/3", "2/3", 0.0546], ["O", "6h", 0.8184, 0.6368, 0.25], ["O", "12k", 0.155, 0.31, 0.5523], ["O", "12k", 0.4966, 0.9932, 0.1494]], "relaxed_in": "r²SCAN", "starting_structure": "a calculated one from the Materials Project"}, "ground_state": {"method": "r²SCAN", "program": "dft", "energy_above_hull_meV_per_atom": 2, "magnetic_order": "none"}, "notes_on_the_results": {"notes": ["The structure's stability wasn't tested in HSE06. In r²SCAN a vibration at Γ is imaginary, at 88i cm⁻¹."]}, "run_times": {"this_property": ["HSE06 single point (64 atoms, 9 k-points): 58 s on 16 vCPUs (AMD EPYC).", "HSE06 DFPT permittivity and Born charges with their ground state (64 atoms, 9 k-points): 5.3 min on 16 vCPUs (AMD EPYC).", "Together these used 1.7 vCPU-hours."]}}